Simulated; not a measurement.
{"formula": "Mg5Pd4In4", "space_group": "I4/m", "property": "relaxed structure and formation energy", "method": {"name": "r²SCAN", "program": "dft", "known_error": "On alloys and other crystals with few anions or none in our tests, it missed measured formation enthalpies by 0.05 eV per atom and volumes by 1.5% on average. Its competing phases and elements may have used any of our builds. Put on one zero, their energies agreed within 0.13 meV per atom in nine of ten, but about one magnetic run in fifty ended in another state."}, "notes": ["A learned potential took the relaxation's first steps, and DFT finished it. No distortion of lower symmetry was looked for, except any that an order of spins or orbitals brings, so the crystal may be unstable against one.", "The hull is built from a list of measured and predicted phases of these elements, in the same method. Most of those were relaxed by a learned potential and then loosely by DFT, which in a few left the potential's cell as it was.", "In our tests the cohesive energies of 22 transition metals missed by 0.4 eV per atom on average, and a compound carries its elements' errors in proportion.", "The states at the Fermi level are averaged over about 0.1 eV.", "A label such as Mg1 counts that element's sites, in the structure's order.", "The formation energy is relative to hcp Mg, fcc Pd (ferromagnetic in r²SCAN, unlike the real metal; the moments lower that metal by about 10 meV per Pd atom) and tetragonal In.", "Our list of phases has no other structure of this formula, so none was compared."], "caution": "Some of these results are doubtful; see the notes after them.", "values": {"formation_energy_eV_per_atom": -0.465, "energy_above_hull_meV_per_atom": 56, "cohesive_energy_eV_per_atom": 3.12, "band_gap_eV": 0.0, "states_at_fermi_level_per_eV_per_atom": 0.29, "unenhanced_sommerfeld_coefficient_mJ_per_K2_per_mol_of_atoms": 0.68, "density_g_per_cm3": 6.66, "volume_Å3_per_atom": 19.32, "magnetic_order": "none", "dimensions_of_bonding": 3, "is_polar": false, "nearest_neighbours_Å": {"Mg–Pd": 2.63, "Pd–In": 2.7}, "neighbours": {"Mg1": "4 Pd at 2.63 Å and 8 Mg at 3.14 Å [cuboctahedron]", "Mg2": "5 Pd (2 at 2.88, 2 at 2.98 and 1 at 3.02 Å), 4 In (2 at 2.95, 1 at 3.05 and 1 at 3.09 Å) and 4 Mg (2 at 3.12 and 2 at 3.14 Å)", "Pd": "6 Mg at 2.63 to 3.02 Å and 4 In (1 at 2.70, 2 at 2.74 and 1 at 3.11 Å)", "In": "4 Pd (1 at 2.70, 2 at 2.74 and 1 at 3.11 Å) and 4 Mg (2 at 2.95, 1 at 3.05 and 1 at 3.09 Å)"}, "shortest_distances_of_other_pairs_Å": {"In–In": 3.56, "Pd–Pd": 3.71}, "lowest_mixture_of_other_formulas": [{"formula": "Mg2PdIn", "space_group": "P4/mmm", "share_of_atoms": 0.615, "formation_energy_eV_per_atom": -0.461, "structure_is_from": "Alexandria"}, {"formula": "MgPd2In2", "space_group": "P-3m1", "share_of_atoms": 0.385, "formation_energy_eV_per_atom": -0.617, "structure_is_from": "Alexandria"}], "energy_above_that_mixture_meV_per_atom": 56}, "structure": {"cell": {"a": 10.586, "c": 4.482}, "sites": [["Mg", "2a", 0, 0, 0], ["Mg", "8h", 0.3123, 0.4101, 0], ["Pd", "8h", 0.0903, 0.231, 0], ["In", "8h", 0.1266, 0.6351, 0]], "relaxed_in": "r²SCAN", "before_relaxation": {"source": "a calculated one from the Alexandria database", "space_group": "I4/m", "cell": {"a": 11.386, "c": 4.058}, "sites": [["Mg", "2a", 0, 0, 0], ["Mg", "8h", 0.3128, 0.3768, 0], ["Pd", "8h", 0.0477, 0.2237, 0], ["In", "8h", 0.1194, 0.5996, 0]]}}, "notes_on_the_results": {"notes": ["The crystal's relaxation moved far from the starting structure.", "No lower state came from starting with parallel spins."]}, "run_times": {"relaxation_and_ground_state": ["The learned potential PET-MAD, first guess at the structure, which DFT may not use (13 atoms): 11 s on 4 vCPUs (AMD EPYC).", "r²SCAN single point, 2 runs (13 atoms): 8 s (160 k-points, light settings) and 24 s (48 k-points, spin-polarised) on 4 vCPUs.", "r²SCAN single point, 3 runs (13 atoms): from 6 s (160 k-points, spin-polarised, light settings) to 17 s (375 k-points) on 16 vCPUs, summing to 31 s.", "r²SCAN relaxation, 3 runs (13 atoms): from 10 s (160 k-points, 2 steps) to 21 s (160 k-points, 8 steps) on 16 vCPUs, summing to 46 s.", "r²SCAN single point with band energies (13 atoms, 180 k-points, bands at 166 k-points): 11 s on 16 vCPUs (AMD EPYC).", "Together these used 26 vCPU-minutes."]}}